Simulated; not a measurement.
{"formula": "Co4InO8", "space_group": "C2/m", "property": "magnetic ground state among collinear orders", "method": {"name": "r²SCAN+U (U = 2.3 eV on Co)", "program": "dft", "known_error": "On oxides and halides with a U in our tests, it told rightly whether a magnet has a net moment or is an antiferromagnet in 158 of 184, missed measured ordered moments by 0.3 μB on average, and gave an order to 10 of 11 that really have none. Its competing phases and elements may have used any of our builds. Put on one zero, their energies agreed within 0.13 meV per atom in nine of ten, but about one magnetic run in fifty ended in another state."}, "notes": ["The moments are spins alone, and a site's is that within a sphere whose radius is about 0.4 of its atom's shortest bond.", "A label such as Co1 counts that element's sites, in the structure's order.", "In our tests on oxides, the gap in r²SCAN with a U missed measured ones by 0.5 eV on average, and was about as often too wide as too narrow.", "With a U, an order of the d orbitals can distort a crystal far more than it really does."], "caution": "Some of these results are doubtful; see the notes after them.", "values": {"magnetic_order": "antiferromagnetic", "kind_of_order_is_decided_in_this_method": true, "net_moment_μB_per_formula_unit": 0.0, "site_moments_μB": {"Co1": [0.88, -0.88], "O1": [0.05, -0.05]}, "list_of_orders": [{"order": "the ground state's order (spins opposed in none of the Co1–Co1 pairs at 5.59 Å, all at 6.03 Å and all at 6.09 Å)", "energy_meV_per_magnetic_atom": -4.1}, {"order": "parallel spins", "energy_meV_per_magnetic_atom": 0}, {"order": "spins opposed in half of the Co1–Co1 pairs at 5.59 Å, half at 6.03 Å and all at 6.09 Å", "energy_meV_per_magnetic_atom": 1.4}, {"order": "spins opposed in half of the Co1–Co1 pairs at 5.59 Å, half at 6.03 Å and none at 6.09 Å", "energy_meV_per_magnetic_atom": 1.5}, {"order": "spins opposed in all of the Co1–Co1 pairs at 5.59 Å, all at 6.03 Å and none at 6.09 Å", "energy_meV_per_magnetic_atom": 7.3}]}, "structure": {"cell": {"a": 9.66, "b": 5.634, "c": 6.086, "beta": 122.88}, "sites": [["Co", "2a", 0, 0, 0], ["Co", "2b", 0, 0.5, 0], ["Co", "4e", 0.25, 0.25, 0], ["In", "2c", 0, 0, 0.5], ["O", "4i", 0.2258, 0, 0.1833], ["O", "4i", 0.2608, 0, 0.8015], ["O", "8j", 0.0164, 0.2423, 0.8014]], "relaxed_in": "r²SCAN+U (U = 2.3 eV on Co)", "starting_structure": "a calculated one from the Alexandria database"}, "ground_state": {"method": "r²SCAN+U", "program": "dft", "energy_above_hull_meV_per_atom": 115}, "notes_on_the_results": {"notes": ["By their coarse meshes of k-points, the list's energies can be several meV off.", "The crystal's relaxation began in space group R-3m with 13 atoms in the primitive cell, and didn't keep that symmetry.", "Spins are parallel out to 5.63 Å, and opposed in all of the Co1–Co1 pairs at 6.03 Å and in all at 6.09 Å. The spins form alternating (001) layers, 5.1 Å apart.", "This is the lowest state found from 12 collinear starts. The list's distances and energies, per magnetic atom, are from rougher runs with fewer k-points, on the structure relaxed from parallel spins. With the two compared states relaxed and with the full k-points, this state lies 4.1 meV per magnetic atom below parallel spins. The list leaves out further states, from +7.7 up. The atoms that count as magnetic here are 1/4 of the Co.", "The electrons with a U may settle in several states, and this is the lowest that a search found in this cell. The orbitals with a U have less symmetry than the starting structure, and the atoms were free to follow. A run that starts from free atoms' orbitals, with high parallel spins, ends instead in a metal with moments of 2.7 μB. That lies 265 meV per atom above the lowest state that a search of the orbitals finds, with both on a starting guess that a learned potential had relaxed and DFT hadn't."]}}